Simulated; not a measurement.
{"formula": "ZrIrPtCu", "space_group": "Pmmm", "property": "Mössbauer parameters", "of": {"nucleus": "193Ir"}, "method": {"name": "r²SCAN", "program": "dft", "known_error": "These runs use's own PAW data, which differ from the ground state's."}, "notes": ["Spin–orbit coupling is left out, which can move the gradients at and beside Ir and Pt. In our tests it moved some heavy elements' by next to nothing, and Bi's in Bi₂Se₃ by over half.", "The line was fitted to shifts from −2.26 to +0.26 mm/s, so one outside that range may be further off."], "values": {"sites": {"Ir": {"isomer_shift_mm_per_s": 0.36, "quadrupole_splitting_mm_per_s": 3.16, "Vzz_1e21_V_per_m2": 18.9, "asymmetry": 0.72, "Vzz_axis": "along a"}}}, "structure": {"cell": {"a": 3.737, "b": 3.974, "c": 4.122}, "sites": [["Zr", "1a", 0, 0, 0], ["Ir", "1f", 0.5, 0.5, 0], ["Pt", "1d", 0.5, 0, 0.5], ["Cu", "1g", 0, 0.5, 0.5]], "relaxed_in": "r²SCAN", "starting_structure": "a calculated one from the Alexandria database"}, "ground_state": {"method": "r²SCAN", "program": "dft", "energy_above_hull_meV_per_atom": 27, "magnetic_order": "none"}, "notes_on_the_results": {"notes": ["The parameters are for atoms at rest. Velocities are for the γ ray of 73 keV. The splitting has the sign of eQVzz, for the ground level's tabulated quadrupole moment Q of +751 mb (Stone, IAEA, INDC(NDS)-0833, 2021).", "By Löwdin's projections in the DFT code, Ir's d orbitals hold 8.15 electrons, and dxy + dx²−y² − (dxz + dyz)/2 − dz² is −0.06, with z along the axis of Vzz. These counts move charge from anions to cations, so they compare only between sites with like neighbours, and to about 0.03 electron. A positive imbalance makes Vzz more positive, but uneven p orbitals, which aren't counted, often outweigh it.", "The isomer shift is against Ir metal, from the density at the nucleus by a straight line that is fitted to the measured shifts of 7 sites. So few sites make the known error itself unsure, and five of them are complex ions, which we calculated in salts of our own choice."]}, "run_times": {"this_property": ["r²SCAN single point with electric field gradients (4 atoms, 15,960 k-points): 2.1 min on 4 vCPUs (Intel Xeon).", "r²SCAN single point with electric field gradients on a coarser k-mesh as a check (4 atoms, 6,240 k-points): 95 s on 4 vCPUs (Intel Xeon).", "r²SCAN single point (4 atoms, 3,432 k-points): 43 s on 4 vCPUs (AMD EPYC).", "Together these used 18 vCPU-minutes."]}}